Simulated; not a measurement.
{"formula": "HfCu6Ga6", "space_group": "Immm", "property": "optical response and colour of a metal", "method": {"name": "r²SCAN", "program": "dft", "known_error": "In our tests on 21 metals, its reflectance near 633 nm missed the measured one by 4 percentage points in the median, but by 19 to 28 in copper, TiN and AuAl₂, and in an earlier test by 38 in VN."}, "notes": ["The spectrum is that of independent particles, without local fields or spin–orbit coupling. The free electrons' damping isn't calculated, but taken as 0.1 eV. The transitions between bands are smeared by 0.1 eV, and their lifetimes, which would smooth peaks and dips, are left out.", "A reflectance is a flat surface's at normal incidence, and the colour is that of its mirror reflection in daylight. They and ε are means over polarisations. The film is free-standing and has that mean ε, and the sunlight is AM1.5G. The sphere is far smaller than the wavelength, and a value for a range is a mean over photon energy. The dip is the lowest clear local minimum from 390 to 750 nm, and its place is only rough.", "r²SCAN puts the filled d bands of Cu too high, so any transitions from them begin too low, in a true metal by some tenths of an eV.", "The lowest plasmon is taken as the first energy at which ε₁ rises through zero with an ε₂ under 2, or under 5 if that zero is sharp. The strongest peak of energy loss can lie far higher. Over 8 eV ε₁ often grazes zero, so the plasmon can be many eV wide, and another zero could have counted. Its energy hasn't been tested against measurement."], "structure": {"cell": {"a": 5.101, "b": 8.271, "c": 8.518}, "sites": [["Hf", "2a", 0, 0, 0], ["Cu", "4h", 0, 0.2567, 0.5], ["Cu", "8k", 0.25, 0.25, 0.25], ["Ga", "4g", 0, 0.3456, 0], ["Ga", "4i", 0, 0, 0.3411], ["Ga", "4j", 0.5, 0, 0.1711]], "relaxed_in": "r²SCAN", "starting_structure": "a calculated one from the Alexandria database"}, "values": {"unscreened_plasma_energy_of_free_electrons_eV": 5.22, "least_unscreened_plasma_energy_over_polarisations_eV": 5.08, "polarisation_of_plasmon_and_onset": "none, as they are those of the mean ε", "lowest_plasmon_eV": 15.32, "interband_onset_eV": null, "reflectance_percent": {"450 nm": 57, "550 nm": 56, "633 nm": 58, "650 nm": 59}, "permittivity_at_633_nm": {"ε1": -1.3, "ε2": 24}, "dip_in_reflectance": {"wavelength_nm": 480, "reflectance_percent": 55}, "interband_ε2": {"0.5 eV": 83, "0.75 eV": 43, "1 eV": 34, "1.25 eV": 29, "1.5 eV": 27, "2 eV": 23, "3 eV": 25, "5 eV": 8.2}, "plasmonic_quality_−ε1/ε2_at_633_nm": 0.06, "colour_CIELAB": {"L*": 80, "a*": 2, "b*": -1, "C*": 2}, "sunlight_absorbed_by_an_opaque_piece_percent": 37, "daylight_through_a_10_nm_film_percent": 19, "width_of_hyperbolic_range_eV": 0.0, "absorption_of_a_small_sphere_in_water_um2_per_um3": {"400 to 700 nm": 11, "700 to 1350 nm": 4.7}, "mean_interband_ε2_from_800_to_2500_nm": 39}, "ground_state": {"method": "r²SCAN", "program": "dft", "energy_above_hull_meV_per_atom": 0, "magnetic_order": "none"}, "notes_on_the_results": {"notes": ["The free electrons' plasma energy is 5.22 eV (5.4 along a, 5.1 along b and 5.2 along c). The mean ε₁ first rises through zero at 2.28 eV, but with an ε₂ of 22 that is too damped to count as a plasmon. The lowest zero that is sharp, or has little loss, is the plasmon at 15.32 eV.", "The mean ε₂ of the transitions between bands is already over 1 at 0.3 eV, the lowest energy that is looked at, so no onset is given. A clear window, in which it stays under 1 just above the plasmon, is looked for only where the plasmon lies under 5 eV.", "At 633 nm, by axis, ε is −3.1 + 25i along a, 3.9 + 24i along b and −4.8 + 22i along c. Depending on the polarisation, it reflects 60% along a, 54% along b and 59% along c, a contrast of 5 points by the unrounded values.", "The absorption of a small sphere of it in water has no strong, clear peak between 0.5 and 5 eV, but rises to 65 μm² per μm³ by 5 eV. The sphere's plasmon needs ε₁ near −3.5 and a small ε₂.", "From 1.24 eV to 2.90 eV, ε₁ is negative for one polarisation and positive for another. But to count as hyperbolic it has to be larger in size than ε₂ in both, and no such range is 0.05 eV wide. Within that stretch it comes nearest at 1.68 eV, where ε is −6.6 + 33i along a, 7.9 + 25i along b and −8.1 + 27i along c."]}, "run_times": {"this_property": ["r²SCAN single point with independent-particle optics (13 atoms, 360 k-points, 172 bands, k·p interpolation between the k-points): 2.5 min on 4 vCPUs (AMD EPYC)."]}}